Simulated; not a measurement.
{"formula": "NbPt2", "space_group": "I4/mmm", "property": "relaxed structure and formation energy", "method": {"name": "r²SCAN", "program": "our DFT code", "known_error": "On alloys and other crystals with few anions or none in our tests, it missed measured formation enthalpies by 0.05 eV per atom and volumes by 1.5% on average. Its competing phases and elements may have used any of our builds. Put on one zero, their energies agreed within 0.13 meV per atom in nine of ten, but about one magnetic run in fifty ended in another state."}, "notes": ["A learned potential took the relaxation's first steps, and DFT finished it. No distortion of lower symmetry was looked for, except any that an order of spins or orbitals brings, so the crystal may be unstable against one.", "The values with spin–orbit coupling rest on a further run, with no atom moved. All the others leave it out. In our tests on six compounds, our DFT code and VASP differed by 0.01 eV per atom on average in the coupling's effect on the formation energy.", "The hull is built from a list of measured and predicted phases of these elements, in the same method. Most of those were relaxed by a learned potential and then loosely by DFT, which in a few left the potential's cell as it was.", "In our tests the cohesive energies of 22 transition metals missed by 0.4 eV per atom on average, and a compound carries its elements' errors in proportion.", "The states at the Fermi level are averaged over about 0.1 eV.", "The formation energy is relative to bcc Nb and fcc Pt."], "values": {"formation_energy_eV_per_atom": -0.746, "energy_above_hull_meV_per_atom": 24, "cohesive_energy_eV_per_atom": 6.68, "band_gap_eV": 0.0, "states_at_fermi_level_per_eV_per_atom": 0.45, "unenhanced_sommerfeld_coefficient_mJ_per_K2_per_mol_of_atoms": 1.06, "density_g_per_cm3": 16.47, "volume_Å3_per_atom": 16.23, "magnetic_order": "none", "formation_energy_with_spin_orbit_eV_per_atom": -0.722, "band_gap_with_spin_orbit_eV": 0.0, "states_at_fermi_level_with_spin_orbit_per_eV_per_atom": 0.48, "dimensions_of_bonding": 3, "is_polar": false, "nearest_neighbours_Å": {"Pt–Pt": 2.74, "Nb–Pt": 2.77}, "neighbours": {"Nb": "10 Pt (8 at 2.77 and 2 at 2.84 Å) and 4 Nb at 3.40 Å", "Pt": "5 Pt (1 at 2.74 and 4 at 2.82 Å) and 5 Nb (4 at 2.77 and 1 at 2.84 Å)"}, "lowest_mixture_of_other_formulas": [{"formula": "Nb2Pt3", "space_group": "Immm", "share_of_atoms": 0.556, "formation_energy_eV_per_atom": -0.724, "structure_is_from": "Alexandria"}, {"formula": "NbPt3", "space_group": "Pmmn", "share_of_atoms": 0.444, "formation_energy_eV_per_atom": -0.724, "structure_is_from": "the Materials Project"}], "energy_above_that_mixture_meV_per_atom": -22}, "measured": ["Measured on NbPt2 (Immm): volume 15.60 Å³/atom (diffraction)."], "structure": {"cell": {"a": 3.4, "c": 8.426}, "sites": [["Nb", "2a", 0, 0, 0], ["Pt", "4e", 0, 0, 0.3374]], "relaxed_in": "r²SCAN", "before_relaxation": {"source": "a guess, made by putting other elements into another crystal's structure, and relaxing or resizing it with learned potentials", "space_group": "I4/mmm", "cell": {"a": 3.399, "c": 8.436}, "sites": [["Nb", "2a", 0, 0, 0], ["Pt", "4e", 0, 0, 0.3384]]}}, "notes_on_the_results": {"notes": ["The crystal lies 24 meV per atom above another structure of this formula, a measured one (COD 1523673) in space group Immm. That structure has a formation energy of −0.770 eV per atom and 15.8 Å³ per atom, and is listed with 3 atoms in its primitive cell. On its own mesh of k-points, that structure's gap is zero in r²SCAN.", "The relaxed crystal is itself among the listed phases, one built by analogy with a form of TaPt₂.", "No lower state came from starting with parallel or opposed spins."]}, "run_times": {"relaxation_and_ground_state": ["The learned potential PET-MAD, first guess at the structure, which DFT may not use (3 atoms): 12 s on 4 vCPUs (AMD EPYC).", "Our DFT code, r²SCAN single point, 9 runs: from 6 s (3 atoms, 864 k-points, light settings) to 29 s (6 atoms, 512 k-points, spin-polarised, light settings) on 4 vCPUs (Intel Xeon), summing to 2.0 min.", "Our DFT code, r²SCAN relaxation (3 atoms, 864 k-points, 5 steps): 12 s on 4 vCPUs (Intel Xeon).", "Our DFT code, r²SCAN relaxation (3 atoms, 4,608 k-points, 4 steps): 9 s on 16 vCPUs (Intel Xeon).", "Our DFT code, r²SCAN single point with band energies (3 atoms, 864 k-points, bands at 387 k-points): 12 s on 4 vCPUs (Intel Xeon).", "Our DFT code, r²SCAN single point with density of states (3 atoms, 3,087 k-points): 13 s on 4 vCPUs (Intel Xeon).", "Our DFT code, r²SCAN+SOC single point with density of states (3 atoms, 3,087 k-points): 14 s on 16 vCPUs (Intel Xeon).", "Together these used 17 vCPU-minutes."]}}